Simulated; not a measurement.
{"formula": "BiBr11", "space_group": "P-1", "property": "orbital make-up of the electronic states", "method": {"name": "r²SCAN+rVV10, with Löwdin's projections of the states", "program": "our DFT code", "known_error": "In our tests on 61 crystals, our DFT code and VASP agreed within 0.05 eV on a centre and 1 point on a share nine times in ten, but another choice of orbitals often changes a share by 10 to 60% of itself, and typically moves a centre by 0.1 eV, or by 0.3 for an early metal's d and 0.7 for a metal's p."}, "notes": ["Our DFT code projects the states on free atoms' orbitals, made orthogonal by Löwdin's method, and our own script averages over energy, so counts and shares are approximate.", "A shell's centre is the mean energy of the middle 80% of its filled states, over all its element's atoms, and its marks are the means around their 10% and 90% points. Its count includes its share of the bonds, so a formally empty shell has one too.", "Energies are from the valence-band top, and states are counted down to −17 eV. A shell may have gaps between its marks, so its centre is a mean and needn't be a level. Weight in a distant band can pull a mark far out, and the centre too.", "The shares of the highest filled and the lowest empty state are means over any states that are degenerate with them. Those within 0.3 eV can differ, since a flatter band nearby can outweigh that state.", "The rest of the states lies in shells that aren't named, such as most elements' outer s, or in no orbital, as between the atoms.", "These states are calculated without spin–orbit coupling, which would split Bi 6p and Br 4p.", "The remaining notes are on the crystal's structure and ground state.", "The gap of a halide in r²SCAN+rVV10 is typically 25 to 35% too narrow, by our tests.", "With spin–orbit coupling a gap in r²SCAN+rVV10 is usually too narrow, so it needn't be nearer the real one than the gap without."], "caution": "The crystal's structure or ground state is in some doubt; see the notes after the results.", "values": {"filled_shells": {"Bi 6s": {"electrons_per_atom": 2.0, "centre_eV": -9.77, "lower_mark_eV": -12.9, "upper_mark_eV": -3.2}, "Bi 6p": {"electrons_per_atom": 2.0, "centre_eV": null, "lower_mark_eV": null, "upper_mark_eV": -2.0}, "Br 4p": {"electrons_per_atom": 5.1, "centre_eV": -2.04, "lower_mark_eV": -4.8, "upper_mark_eV": -0.4}}, "shares_within_0.3_eV_of_the_valence_band_top_percent": {"Br 4p": 97, "Bi 6s": 2, "the rest": 1}, "shares_within_0.3_eV_of_the_conduction_band_bottom_percent": {"Br 4p": 93, "Bi 6p": 3, "the rest": 4}, "shares_of_the_highest_filled_state_percent": {"Br 4p": 97, "Bi 6s": 3}, "shares_of_the_lowest_empty_state_percent": {"Br 4p": 85, "Bi 6p": 10, "the rest": 5}}, "structure": {"cell": {"a": 7.37, "b": 8.379, "c": 7.978, "alpha": 61.83, "beta": 86.26, "gamma": 82.16}, "sites": [["Bi", "1a", 0, 0, 0], ["Br", "1f", 0.5, 0, 0.5], ["Br", "2i", 0.0278, 0.2578, 0.1243], ["Br", "2i", 0.0608, 0.7329, 0.3902], ["Br", "2i", 0.3124, 0.5294, 0.321], ["Br", "2i", 0.3633, 0.0911, 0.0269], ["Br", "2i", 0.4328, 0.6762, 0.7364]], "relaxed_in": "r²SCAN+rVV10", "starting_structure": "a calculated one from the Alexandria database"}, "ground_state": {"method": "r²SCAN+rVV10", "program": "our DFT code", "energy_above_hull_meV_per_atom": 97, "magnetic_order": "none"}, "notes_on_the_results": {"notes": ["Part of Bi 6p lies far down, among the s bands, which pull its lower mark down to −13.2 eV, and can pull its centre too, which comes out at −4.21 eV, so neither is given as a value.", "The remaining notes are on the crystal's structure and ground state.", "The crystal's relaxation moved far from the starting structure."]}, "run_times": {"this_property": ["Our DFT code, r²SCAN+rVV10 single point with density of states (12 atoms, 4×4×4 k-mesh, 8×8×8 k-mesh for the density of states): 53 s on 16 vCPUs (Intel Xeon)."]}}